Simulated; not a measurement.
{"formula": "AlN", "crystal": "AlN", "space_group": "P6_3mc", "property": "how much a point defect lowers the lattice thermal conductivity", "of": {"defect": "Pt on Al's site", "site": "2b (0.3333, 0.6667, 0.0017)", "charge": 0, "unpaired_electrons": 3, "guest's_distance_from_that_site_in_r²SCAN_Å": 0.04, "masses_amu": {"Pt": 195.1, "Al": 27.0}, "1e20_per_cm3_as_percent_of_the_atoms": 0.1}, "series": ["Defects on Al's site in AlN, at a charge of 0, as scatterers of heat", "Pt on Al's site in AlN, at each charge, as a scatterer of heat", "Pt on Al's site in different crystals, at a charge of 0, as a scatterer of heat"], "method": {"programs": "VASP 6.6.1 for the forces, phono3py 4.13 for three-phonon scattering and the Boltzmann equation, FourPhonon 1.3 for four-phonon scattering, and our own scripts for the sum over the three lowest branches, isotope scattering (by Tamura's formula), relaxations, force constants and T-matrix", "steps": ["The defect's spin and starting structure were taken from a separate search of ours in VASP, among several structures. By that search's energies in r²SCAN, set against HSE06's band edges, this is its stable charge for Fermi levels from 1.81 to 3.02 eV above the valence-band top, in a gap of 5.6 eV.", "It was relaxed in r²SCAN in supercells of 72 and 192 sites, and from r²SCAN's structure in HSE06 and in PBEsol in 72, each at that method's own lattice constants, with its spin held. Since one k-point can distort a defect in the small supercell, r²SCAN relaxed it there with 3 symmetric ones, and the force that one alone then leaves was taken out of the other two methods' relaxations. Its distances and stretching constants are given for the large supercell in r²SCAN, and for the small one in the other two. ", "In each of those, force constants were calculated for the guest and its first neighbours, and for any far-moved or spin-bearing atoms and their neighbours, by moves of ±0.02 Å, with symmetry used for equivalent atoms. In r²SCAN's small supercell that was done for the nearest 18 atoms, out to about the second neighbours, and every method takes the outer ones' part from there. HSE06 and PBEsol take the change from the small supercell to the large one from r²SCAN. Further out, to about 9 Å, the change in the force constants comes from the defect's strain and the pure crystal's third-order constants.", "Each phonon's rate of scattering is the T-matrix's, which holds to all orders for one defect in an endless crystal (after Mingo and others, 2010). It's averaged over the defect's orientations, multiplied by the concentration, and added to the phonon's other rates. A rate that is given for a frequency is a weighted mean over the phonons within about 12% of it, each scaled to it as the fourth power (or within about 20% and as the square, for the pure crystal's). So near a sharp resonance it can be far from the rate at that very frequency. Mass and bonds interfere, so their separate parts don't add up to the whole. A resonance here is a frequency at which one scattering channel's phase shift rises through an odd multiple of π/2, where that channel scatters as strongly as it can. It may be sharp or very broad, and is counted only if the shift goes on by at least 0.1π before it falls back. The shifts are found with the crystal's spectrum smoothed over about 0.2% of its highest frequency, so a resonance that needs a sharper feature of that spectrum, such as a flat band's edge, isn't counted. In 200 tests on coarser grids of frequencies and wavevectors, 96% gave the same result within 3%. In the others the lowest resonance moved by up to 60%, or was found on only one grid.", "The pure crystal was relaxed in each method, at 0 K and with no thermal expansion. HSE06's was relaxed in r²SCAN with the hybrid's change in the forces and stress added, as found in a supercell of 72 atoms.", "Its harmonic force constants come from moving each atom by ±0.02 Å, in r²SCAN in a supercell of 192 atoms. HSE06's and PBEsol's are those, plus the method's own difference from r²SCAN in 72 atoms. Each supercell has one k-point, away from Γ, and a cutoff of 420 eV. The dipoles' long-range part has VASP's Born charges in PBEsol, and the electronic permittivity in r²SCAN from our DFT code. It's multiplied by 1.01 in HSE06 and 0.92 in PBEsol, as fitted to their distant force constants.", "Its third- and fourth-order constants were fitted to the forces in small, randomly shaken supercells, in r²SCAN and in PBEsol. HSE06 has no fit of its own. It takes r²SCAN's, with the third order multiplied by 0.99, the ratio of the two methods' cubic forces in one shaken supercell.", "The conductivity is the lattice's alone, with three-phonon, four-phonon and natural isotope scattering, and is a mean over directions unless one is named. Relaxation times were summed over a mesh of 10,625 wavevectors, except in the three lowest branches, which our own script summed over 6,000 distinct ones that crowd towards Γ. There the three- and four-phonon rates are interpolated, with the three-phonon ones near Γ calculated on meshes two and four times as fine. For longer waves than were calculated, both are taken to fall as the square of the frequency. What the full solution of the Boltzmann equation adds to the relaxation times' result was taken from a mesh of 2,025 wavevectors, and the tunnelling between branches was added."], "known_error": "This method missed our pass mark against measurements at 300 K. For 11 impurities that give few free carriers, r²SCAN's added thermal resistivity is typically off by a factor of 1.6, either way, where the mark was 1.5. The worst three are off by 2.5 to 3, and the conductivity itself typically by 22%. Of 21 pairs of their samples that differ clearly, 15 are in the right order. A twelfth impurity gave no result. The change in the force constants is cut off beyond the nearest atoms, in every method alike. Against r²SCAN's own forces for a frozen sound wave, on ten dopants, that put the bonds' part of the scattering off by about 10% in the middle of the acoustic band, and by a typical factor of 1.5 (2.7 at worst) at the lowest frequencies tested, either way. Against published calculations of 12 defects, r²SCAN's added resistivity is within 40% for nine. For three shallow dopants it's about two to four times smaller than theirs, which we haven't explained."}, "results": {"r²SCAN": {"mean_conductivity_at_300_K_W_per_m_K": {"pure": 339, "1e17 per cm³": 334, "1e18 per cm³": 316, "1e19 per cm³": 258, "1e20 per cm³": 121, "1e21 per cm³": 28.4}, "defects_per_cm3_that_lower_it_by": {"a tenth": 2e+18, "half": 4.8e+19}, "with_1e20_defects_per_cm3": {"fall_at_300_K_percent": 64, "added_thermal_resistivity_at_300_K_m_K_per_kW": 5.3, "conductivity_at_300_K_with_part_of_the_scattering_W_per_m_K": {"the change of mass alone": 117, "the change of the bonds alone": 179}, "other_conductivities_W_per_m_K": {"across c, at 300 K": {"pure": 347, "with_defects": 120}, "along c, at 300 K": {"pure": 324, "with_defects": 124}, "at 200 K": {"pure": 724, "with_defects": 147}, "at 400 K": {"pure": 219, "with_defects": 101}, "at 600 K": {"pure": 129, "with_defects": 74.9}, "with boundaries that limit free paths to 20 nm, at 300 K": {"pure": 36.8, "with_defects": 29.5}, "with boundaries that limit free paths to 100 nm, at 300 K": {"pure": 103, "with_defects": 62.6}, "with boundaries that limit free paths to 1000 nm, at 300 K": {"pure": 227, "with_defects": 95.3}}, "below_which_half_of_the_heat_is_carried_by_relaxation_times_at_300_K": {"frequency_THz": {"pure": 5.4}, "free_path_nm": {"pure": 280}}, "mean_scattering_rates_of_phonons_at_300_K_per_ns": {"2 THz": {"by_the_defects": 220, "by_their_mass_alone": 8.6, "by_their_bonds_alone": 0.36, "in_the_pure_crystal": 3.2}, "3 THz": {"by_the_defects": 69, "by_their_mass_alone": 170, "by_their_bonds_alone": 2.5, "in_the_pure_crystal": 7.0}, "4 THz": {"by_the_defects": 35, "by_their_mass_alone": 520, "by_their_bonds_alone": 16, "in_the_pure_crystal": 13}, "6 THz": {"by_the_defects": 47, "by_their_mass_alone": 85, "by_their_bonds_alone": 170, "in_the_pure_crystal": 32}, "8 THz": {"by_the_defects": 87, "by_their_mass_alone": 56, "by_their_bonds_alone": 91, "in_the_pure_crystal": 63}, "12 THz": {"by_the_defects": 110, "by_their_mass_alone": 76, "by_their_bonds_alone": 83, "in_the_pure_crystal": 150}}}, "lowest_resonance": {"frequency_THz": 2.2}, "the_guest's_neighbours": [{"to": "4 N", "distance_Å": 2.1, "stretching_constant_eV_per_Å2": 6.9}], "Al's_neighbours_in_the_pure_crystal": [{"to": "3 N", "distance_Å": 1.89, "stretching_constant_eV_per_Å2": 9.0}, {"to": "1 N", "distance_Å": 1.9, "stretching_constant_eV_per_Å2": 8.2}], "principal_stiffnesses_against_moving_that_atom_alone_eV_per_Å2": {"Pt": [10.8, 10.8, 11.2], "Al in the pure crystal": [20.8, 23.0, 23.0]}}, "HSE06": {"mean_conductivity_at_300_K_W_per_m_K": {"pure": 334, "1e17 per cm³": 330, "1e18 per cm³": 311, "1e19 per cm³": 253, "1e20 per cm³": 121, "1e21 per cm³": 28.6}, "defects_per_cm3_that_lower_it_by": {"a tenth": 1.9e+18, "half": 4.8e+19}, "with_1e20_defects_per_cm3": {"fall_at_300_K_percent": 64, "added_thermal_resistivity_at_300_K_m_K_per_kW": 5.3, "conductivity_at_300_K_with_part_of_the_scattering_W_per_m_K": {"the change of mass alone": 116, "the change of the bonds alone": 184}, "other_conductivities_W_per_m_K": {"across c, at 300 K": {"pure": 342, "with_defects": 119}, "along c, at 300 K": {"pure": 320, "with_defects": 124}, "at 200 K": {"pure": 712, "with_defects": 146}, "at 400 K": {"pure": 216, "with_defects": 100}, "at 600 K": {"pure": 127, "with_defects": 74.1}, "with boundaries that limit free paths to 20 nm, at 300 K": {"pure": 36.8, "with_defects": 29.6}, "with boundaries that limit free paths to 100 nm, at 300 K": {"pure": 102, "with_defects": 62.7}, "with boundaries that limit free paths to 1000 nm, at 300 K": {"pure": 224, "with_defects": 94.8}}, "below_which_half_of_the_heat_is_carried_by_relaxation_times_at_300_K": {"frequency_THz": {"pure": 5.3}, "free_path_nm": {"pure": 280}}, "mean_scattering_rates_of_phonons_at_300_K_per_ns": {"2 THz": {"by_the_defects": 99, "by_their_mass_alone": 9.0, "by_their_bonds_alone": 0.32, "in_the_pure_crystal": 3.3}, "3 THz": {"by_the_defects": 97, "by_their_mass_alone": 190, "by_their_bonds_alone": 2.1, "in_the_pure_crystal": 7.1}, "4 THz": {"by_the_defects": 41, "by_their_mass_alone": 490, "by_their_bonds_alone": 12, "in_the_pure_crystal": 14}, "6 THz": {"by_the_defects": 46, "by_their_mass_alone": 83, "by_their_bonds_alone": 190, "in_the_pure_crystal": 32}, "8 THz": {"by_the_defects": 82, "by_their_mass_alone": 57, "by_their_bonds_alone": 88, "in_the_pure_crystal": 65}, "12 THz": {"by_the_defects": 100, "by_their_mass_alone": 76, "by_their_bonds_alone": 76, "in_the_pure_crystal": 150}}}, "lowest_resonance": {"frequency_THz": 2.4}, "the_guest's_neighbours": [{"to": "3 N", "distance_Å": 2.08, "stretching_constant_eV_per_Å2": 7.7}, {"to": "1 N", "distance_Å": 2.1, "stretching_constant_eV_per_Å2": 7.0}], "Al's_neighbours_in_the_pure_crystal": [{"to": "3 N", "distance_Å": 1.89, "stretching_constant_eV_per_Å2": 8.8}, {"to": "1 N", "distance_Å": 1.9, "stretching_constant_eV_per_Å2": 7.9}], "principal_stiffnesses_against_moving_that_atom_alone_eV_per_Å2": {"Pt": [11.8, 11.8, 11.8], "Al in the pure crystal": [20.6, 22.8, 22.8]}}, "PBEsol": {"mean_conductivity_at_300_K_W_per_m_K": {"pure": 308, "1e17 per cm³": 305, "1e18 per cm³": 290, "1e19 per cm³": 239, "1e20 per cm³": 113, "1e21 per cm³": 26.6}, "defects_per_cm3_that_lower_it_by": {"a tenth": 2.5e+18, "half": 5.1e+19}, "with_1e20_defects_per_cm3": {"fall_at_300_K_percent": 63, "added_thermal_resistivity_at_300_K_m_K_per_kW": 5.6, "conductivity_at_300_K_with_part_of_the_scattering_W_per_m_K": {"the change of mass alone": 108, "the change of the bonds alone": 156}, "other_conductivities_W_per_m_K": {"across c, at 300 K": {"pure": 314, "with_defects": 111}, "along c, at 300 K": {"pure": 297, "with_defects": 117}, "at 200 K": {"pure": 644, "with_defects": 137}, "at 400 K": {"pure": 201, "with_defects": 94.5}, "at 600 K": {"pure": 118, "with_defects": 70.0}, "with boundaries that limit free paths to 20 nm, at 300 K": {"pure": 35.5, "with_defects": 28.4}, "with boundaries that limit free paths to 100 nm, at 300 K": {"pure": 97.6, "with_defects": 59.5}, "with boundaries that limit free paths to 1000 nm, at 300 K": {"pure": 211, "with_defects": 90.6}}, "below_which_half_of_the_heat_is_carried_by_relaxation_times_at_300_K": {"frequency_THz": {"pure": 5.2}, "free_path_nm": {"pure": 260}}, "mean_scattering_rates_of_phonons_at_300_K_per_ns": {"2 THz": {"by_the_defects": 960, "by_their_mass_alone": 11, "by_their_bonds_alone": 0.54, "in_the_pure_crystal": 3.7}, "3 THz": {"by_the_defects": 38, "by_their_mass_alone": 270, "by_their_bonds_alone": 4.4, "in_the_pure_crystal": 7.8}, "4 THz": {"by_the_defects": 30, "by_their_mass_alone": 380, "by_their_bonds_alone": 57, "in_the_pure_crystal": 15}, "6 THz": {"by_the_defects": 54, "by_their_mass_alone": 70, "by_their_bonds_alone": 93, "in_the_pure_crystal": 36}, "8 THz": {"by_the_defects": 97, "by_their_mass_alone": 65, "by_their_bonds_alone": 96, "in_the_pure_crystal": 70}, "12 THz": {"by_the_defects": 110, "by_their_mass_alone": 73, "by_their_bonds_alone": 78, "in_the_pure_crystal": 180}}}, "lowest_resonance": {"frequency_THz": 2.0}, "the_guest's_neighbours": [{"to": "4 N", "distance_Å": 2.09, "stretching_constant_eV_per_Å2": 6.9}], "Al's_neighbours_in_the_pure_crystal": [{"to": "3 N", "distance_Å": 1.89, "stretching_constant_eV_per_Å2": 8.8}, {"to": "1 N", "distance_Å": 1.9, "stretching_constant_eV_per_Å2": 7.9}], "principal_stiffnesses_against_moving_that_atom_alone_eV_per_Å2": {"Pt": [9.8, 9.8, 10.5], "Al in the pure crystal": [19.6, 21.8, 21.8]}}}, "agreement": "At 300 K, 1e20 of these defects per cm³ lower the mean conductivity by 64% in r²SCAN, 64% in HSE06 and 63% in PBEsol. So the methods agree closely on the added resistivity, whose largest value is 1.05 times the smallest. Beside that of the Al that it replaces, the guest's mean stiffness is 51% lower in r²SCAN, 46% lower in HSE06 and 53% lower in PBEsol. In every method the change of mass alone scatters more than that of the bonds. The lowest resonance is at 2.2 THz in r²SCAN, 2.4 THz in HSE06 and 2.0 THz in PBEsol.", "structure": {"host": {"cell_in_Å": {"r²SCAN": {"a": 3.105, "c": 4.976}, "HSE06": {"a": 3.104, "c": 4.975}, "PBEsol": {"a": 3.113, "c": 4.982}}, "sites_in_r²SCAN": [["Al", "2b", 0.3333, 0.6667, 0.0017], ["N", "2b", 0.3333, 0.6667, 0.3833]], "starting_structure": "a measured one from the Crystallography Open Database"}, "the_guest's_place_in_r²SCAN_as_fractions_of_the_cell": [0.333, 0.666, 0.01], "nearby_atoms_in_r²SCAN_in_Å_from_the_guest_with_x_along_a_and_y_in_the_plane_of_a_and_b": [["Pt", 0.0, 0.0, 0.0], ["N", 0.0, 0.0, 2.1], ["N", 1.72, -0.99, -0.7], ["N", 0.0, 1.98, -0.7], ["N", -1.71, -0.99, -0.7], ["Al", 1.58, -0.91, 2.49], ["Al", 0.0, 1.83, 2.49], ["Al", -1.58, -0.91, 2.49], ["N", 0.0, 0.0, -3.12], ["Al", -1.57, 2.71, -0.03], ["Al", 1.56, -2.72, -0.03], ["Al", 3.14, 0.01, -0.03], ["Al", 1.58, 2.71, -0.03], ["Al", -3.14, 0.01, -0.03], ["Al", -1.56, -2.72, -0.03], ["Al", 1.57, -0.9, -2.57], ["Al", 0.0, 1.81, -2.57], ["Al", -1.57, -0.9, -2.57]]}, "notes": {"on all the methods": ["These values are for this defect alone, spread at random, with no clusters or precipitates. The higher concentrations may be far more than the crystal can dissolve.", "Scattering by the defect's spin, or by its hopping between equivalent distortions, is left out.", "Spin–orbit coupling is left out.", "In r²SCAN, the added resistivity at 1e20 per cm³ changes by 1.7% without the finest mesh of wavevectors, by relaxation times, and by 4.2% if the second neighbours' own force constants come from the strain alone.", "The pure crystal's own force constants and scattering rates were calculated once beforehand, in 203 core-hours, which the runs below leave out."]}, "run_times": ["r²SCAN relaxation in VASP, 2 runs (72 to 192 atoms): 904 to 2,107 s each on 32 vCPUs (AMD EPYC).", "r²SCAN relaxation in VASP (72 atoms): 138 s on 16 vCPUs (AMD EPYC).", "r²SCAN force constants in VASP, 2 runs (72 atoms): 703 to 1,488 s each on 16 vCPUs (AMD EPYC).", "the change in the force constants, and the supercell's stability, 4 runs: 1 to 2 s each on 4 vCPUs (AMD EPYC, Intel Xeon).", "r²SCAN force constants in VASP, 3 runs (192 atoms): 1,467 to 3,937 s each on 32 vCPUs (AMD EPYC, Intel Xeon).", "the T-matrix, and the Boltzmann equation in phono3py, 3 runs: 204 to 313 s each on 16 vCPUs (AMD EPYC, Intel Xeon).", "the scattering's phase shifts, for any resonances, 3 runs: 47 to 73 s each on 16 vCPUs (AMD EPYC, Intel Xeon).", "HSE06 relaxation in VASP (72 atoms): 534 s on 16 vCPUs (Intel Xeon).", "HSE06 single point, with the orbitals' phases, in VASP (72 atoms): 482 s on 16 vCPUs (AMD EPYC).", "HSE06 force constants in VASP, 2 runs (72 atoms): 1,230 to 1,544 s each on 16 vCPUs (AMD EPYC, Intel Xeon).", "PBEsol relaxation in VASP (72 atoms): 203 s on 16 vCPUs (AMD EPYC).", "PBEsol force constants in VASP (72 atoms): 724 s on 16 vCPUs (AMD EPYC)."]}